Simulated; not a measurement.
{"formula": "Ag2Ga3", "space_group": "C2/c", "property": "orbital make-up of the electronic states", "method": {"name": "r²SCAN, with Löwdin's projections of the states", "program": "our DFT code", "known_error": "In our tests on 61 crystals, our DFT code and VASP agreed within 0.05 eV on a centre and 1 point on a share nine times in ten, but another choice of orbitals often changes a share by 10 to 60% of itself, and typically moves a centre by 0.1 eV, or by 0.3 for an early metal's d and 0.7 for a metal's p."}, "notes": ["Our DFT code projects the states on free atoms' orbitals, made orthogonal by Löwdin's method, and our own script averages over energy, so counts and shares are approximate.", "A shell's centre is the mean energy of the middle 80% of its filled states, over all its element's atoms, and its marks are the means around their 10% and 90% points. Its count includes its share of the bonds, so a formally empty shell has one too.", "Energies are from the Fermi level, and states are counted down to −12 eV, or −17 for Ga 4s and Ga 4p. A shell may have gaps between its marks, so its centre is a mean and needn't be a level. Weight in a distant band can pull a mark far out, and the centre too.", "Densities of states are of both spins, and are converged to about 5%, except beside narrow peaks and in dips. Those at the Fermi level are averaged over about 0.1 eV, so beside a steep edge they take in its tail.", "The rest of the states lies in shells that aren't named, such as most elements' outer s, or in no orbital, as between the atoms. Most metals' empty p shells aren't projected on, so their neighbours' counts and shares take in part of that weight."], "values": {"filled_shells": {"Ag 4d": {"electrons_per_atom": 9.7, "centre_eV": -5.45, "lower_mark_eV": -6.5, "upper_mark_eV": -4.3}, "Ga 4s": {"electrons_per_atom": 1.2, "centre_eV": -6.25, "lower_mark_eV": -9.7, "upper_mark_eV": -1.5}, "Ga 4p": {"electrons_per_atom": 2.1, "centre_eV": -3.73, "lower_mark_eV": -8.2, "upper_mark_eV": -0.6}}, "states_at_the_fermi_level_per_eV_per_atom": 0.3, "mean_states_per_eV_per_atom_in_ranges_from_the_fermi_level": {"−1.5 to 0 eV": 0.33, "−0.3 to 0 eV": 0.3, "0 to 0.3 eV": 0.34, "0 to 1.5 eV": 0.31}, "shares_at_the_fermi_level_percent": {"Ga 4p": 64, "Ga 4s": 17, "Ag 4d": 8, "the rest": 11}, "states_at_the_fermi_level_per_eV_per_atom_of_its_element": {"Ag 4d": 0.057, "Ga 4s": 0.085, "Ga 4p": 0.32}}, "structure": {"cell": {"a": 12.377, "b": 4.665, "c": 7.987, "beta": 127.03}, "sites": [["Ag", "8f", 0.0601, 0.2381, 0.1354], ["Ga", "4e", 0, 0.7157, 0.25], ["Ga", "8f", 0.2236, 0.0006, 0.0531]], "relaxed_in": "r²SCAN", "starting_structure": "a calculated one from the Alexandria database"}, "ground_state": {"method": "r²SCAN", "program": "our DFT code", "energy_above_hull_meV_per_atom": 89, "magnetic_order": "none"}, "notes_on_the_results": {"notes": ["Within 1.5 eV of the Fermi level the density of states, per eV and atom and averaged over about 0.1 eV, is highest (0.39) at −1.25 eV. Within 1.5 eV of the Fermi level it is lowest (0.25) at +0.65 eV."]}, "run_times": {"this_property": ["Our DFT code, r²SCAN single point with density of states (10 atoms, 9×9×9 k-mesh, 16×16×16 k-mesh for the density of states): 65 s on 16 vCPUs (AMD EPYC)."]}}